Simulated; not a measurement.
{"formula": "MgTiPd14", "space_group": "P4/mmm", "property": "relaxed structure and formation energy", "method": {"name": "r²SCAN", "program": "dft", "known_error": "On alloys and other crystals with few anions or none in our tests, it missed measured formation enthalpies by 0.05 eV per atom and volumes by 1.5% on average. Its competing phases and elements may have used any of our builds. Put on one zero, their energies agreed within 0.13 meV per atom in nine of ten, but about one magnetic run in fifty ended in another state."}, "notes": ["A learned potential took the relaxation's first steps, and DFT finished it. No distortion of lower symmetry was looked for, except any that an order of spins or orbitals brings, so the crystal may be unstable against one.", "The hull is built from a list of measured and predicted phases of these elements, in the same method. Most of those were relaxed by a learned potential and then loosely by DFT, which in a few left the potential's cell as it was.", "In our tests the cohesive energies of 22 transition metals missed by 0.4 eV per atom on average, and a compound carries its elements' errors in proportion.", "The states at the Fermi level are averaged over about 0.1 eV.", "A label such as Pd1 counts that element's sites, in the structure's order.", "The formation energy is relative to hcp Mg, ω-Ti (lower in r²SCAN than its usual form) and fcc Pd (ferromagnetic in r²SCAN, unlike the real metal; the moments lower that metal by about 10 meV per Pd atom).", "Our list of phases has no other structure of this formula, so none was compared."], "structure": {"cell": {"a": 5.538, "c": 7.794}, "sites": [["Mg", "1a", 0, 0, 0], ["Ti", "1c", 0.5, 0.5, 0], ["Pd", "1b", 0, 0, 0.5], ["Pd", "1d", 0.5, 0.5, 0.5], ["Pd", "2e", 0, 0.5, 0.5], ["Pd", "2f", 0, 0.5, 0], ["Pd", "8r", 0.2529, 0.2529, 0.245]], "relaxed_in": "r²SCAN", "before_relaxation": {"source": "a calculated one from the Alexandria database", "space_group": "P4/mmm", "cell": {"a": 5.609, "c": 7.818}, "sites": [["Mg", "1a", 0, 0, 0], ["Ti", "1c", 0.5, 0.5, 0], ["Pd", "1b", 0, 0, 0.5], ["Pd", "1d", 0.5, 0.5, 0.5], ["Pd", "2e", 0, 0.5, 0.5], ["Pd", "2f", 0, 0.5, 0], ["Pd", "8r", 0.2531, 0.2531, 0.2452]]}}, "values": {"formation_energy_eV_per_atom": -0.306, "energy_above_hull_meV_per_atom": 23, "cohesive_energy_eV_per_atom": 4.29, "band_gap_eV": 0.0, "states_at_fermi_level_per_eV_per_atom": 0.91, "unenhanced_sommerfeld_coefficient_mJ_per_K2_per_mol_of_atoms": 2.14, "density_g_per_cm3": 10.85, "volume_Å3_per_atom": 14.94, "magnetic_order": "none", "dimensions_of_bonding": 3, "is_polar": false, "nearest_neighbours_Å": {"Ti–Pd": 2.72, "Pd–Pd": 2.74, "Mg–Pd": 2.75}, "neighbours": {"Mg": "12 Pd (8 at 2.75 and 4 at 2.77 Å) [cuboctahedron]", "Ti": "12 Pd (8 at 2.72 and 4 at 2.77 Å) [cuboctahedron]", "Pd1, Pd2 and Pd3": "12 Pd at 2.77 to 2.81 Å [cuboctahedron]", "Pd4": "8 Pd at 2.74 Å, 2 Mg at 2.77 Å and 2 Ti at 2.77 Å [cuboctahedron]", "Pd5": "1 Ti at 2.72 Å, 10 Pd at 2.74 to 2.81 Å and 1 Mg at 2.75 Å [cuboctahedron]"}, "shortest_distances_of_other_pairs_Å": {"Mg–Ti": 3.92}, "lowest_mixture_of_other_formulas": [{"formula": "TiPd8", "space_group": "I4/mmm", "share_of_atoms": 0.562, "formation_energy_eV_per_atom": -0.357, "structure_is_by_analogy": true}, {"formula": "MgPd7", "space_group": "Fm-3m", "share_of_atoms": 0.25, "formation_energy_eV_per_atom": -0.263, "structure_is_by_analogy": true}, {"formula": "MgPd5", "space_group": "Cmmm", "share_of_atoms": 0.188, "formation_energy_eV_per_atom": -0.334, "structure_is_from": "Alexandria"}], "energy_above_that_mixture_meV_per_atom": 23}, "notes_on_the_results": {"notes": ["No lower state came from starting with parallel or opposed spins."]}, "run_times": {"relaxation_and_ground_state": ["The learned potential PET-MAD, first guess at the structure, which DFT may not use (16 atoms): 7 s on 4 vCPUs (AMD EPYC).", "r²SCAN single point, 10 runs (16 atoms): from 22 s (36 k-points, spin-polarised) to 88 s (150 k-points, spin-polarised, light settings) on 4 vCPUs (Intel Xeon), summing to 8.4 min.", "r²SCAN single point, 2 runs (16 atoms): 30 s (150 k-points, spin-polarised, light settings) and 35 s (864 k-points) on 16 vCPUs (Intel Xeon).", "r²SCAN relaxation (16 atoms, 150 k-points, 5 steps): 14 s on 16 vCPUs (Intel Xeon).", "r²SCAN single point with band energies (16 atoms, 245 k-points, bands at 100 k-points): 22 s on 16 vCPUs (Intel Xeon).", "Together these used 61 vCPU-minutes."]}}